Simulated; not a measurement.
{"formula": "Sr4AgAu2", "space_group": "Cm", "property": "relaxed structure and formation energy", "method": {"name": "r²SCAN", "program": "dft", "known_error": "On alloys and other crystals with few anions or none in our tests, it missed measured formation enthalpies by 0.05 eV per atom and volumes by 1.5% on average. Its competing phases and elements may have used any of our builds. Put on one zero, their energies agreed within 0.13 meV per atom in nine of ten, but about one magnetic run in fifty ended in another state."}, "notes": ["A learned potential took the relaxation's first steps, and DFT finished it. No distortion of lower symmetry was looked for, except any that an order of spins or orbitals brings, so the crystal may be unstable against one.", "The values with spin–orbit coupling rest on a further run, with no atom moved. All the others leave it out.", "The hull is built from a list of measured and predicted phases of these elements, in the same method. Most of those were relaxed by a learned potential and then loosely by DFT, which in a few left the potential's cell as it was.", "In our tests the cohesive energies of 22 transition metals missed by 0.4 eV per atom on average, and a compound carries its elements' errors in proportion.", "The states at the Fermi level are averaged over about 0.1 eV.", "A label such as Sr1 counts that element's sites, in the structure's order.", "The formation energy is relative to fcc Sr (ferromagnetic in r²SCAN, unlike the real metal; the moments lower that metal by about 8 meV per Sr atom), fcc Ag and fcc Au.", "Our list of phases has no other structure of this formula, so none was compared."], "values": {"formation_energy_eV_per_atom": -0.547, "energy_above_hull_meV_per_atom": 30, "cohesive_energy_eV_per_atom": 2.96, "band_gap_eV": 0.0, "states_at_fermi_level_per_eV_per_atom": 0.65, "unenhanced_sommerfeld_coefficient_mJ_per_K2_per_mol_of_atoms": 1.53, "density_g_per_cm3": 5.91, "volume_Å3_per_atom": 34.2, "magnetic_order": "none", "formation_energy_with_spin_orbit_eV_per_atom": -0.55, "band_gap_with_spin_orbit_eV": 0.0, "states_at_fermi_level_with_spin_orbit_per_eV_per_atom": 0.64, "dimensions_of_bonding": 3, "is_polar": true, "nearest_neighbours_Å": {"Ag–Au": 2.96, "Au–Au": 3.06, "Sr–Au": 3.19, "Sr–Ag": 3.26}, "neighbours": {"Sr1 and Sr2": "3 Au at 3.23 to 3.33 Å, 2 Ag at 3.28 to 3.40 Å and 8 Sr at 4.01 to 4.31 Å", "Sr3": "4 Au (2 at 3.25 and 2 at 3.28 Å) and 1 Ag at 3.42 Å", "Sr4": "4 Au (3 at 3.27 and 1 at 3.36 Å), 1 Ag at 3.41 Å and 5 Sr (2 at 3.88 and 3 at 4.16 Å)", "Sr5": "4 Au (2 at 3.24, 1 at 3.31 and 1 at 3.33 Å), 2 Ag at 3.33 Å and 8 Sr at 3.96 to 4.27 Å", "Sr6": "3 Au (1 at 3.19, 1 at 3.21 and 1 at 3.25 Å), 2 Ag at 3.26 and 3.30 Å and 8 Sr at 3.88 to 4.34 Å", "Ag1": "7 Sr at 3.26 to 3.42 Å", "Ag2": "2 Au at 2.96 Å (106° apart) and 7 Sr at 3.28 to 3.41 Å", "Au1": "2 Au at 3.06 Å and 7 Sr at 3.21 to 3.28 Å", "Au2": "7 Sr at 3.19 to 3.36 Å", "Au3": "1 Ag at 2.96 Å, 1 Au at 3.06 Å and 7 Sr at 3.23 to 3.33 Å"}, "lowest_mixture_of_other_formulas": [{"formula": "Sr3Au2", "space_group": "R-3", "share_of_atoms": 0.714, "formation_energy_eV_per_atom": -0.693, "structure_is_from": "the Materials Project"}, {"formula": "SrAg", "space_group": "Pnma", "share_of_atoms": 0.286, "formation_energy_eV_per_atom": -0.289, "structure_is_from": "the Materials Project"}], "energy_above_that_mixture_meV_per_atom": 30}, "structure": {"cell": {"a": 12.499, "b": 9.565, "c": 8.493, "beta": 109.41}, "sites": [["Sr", "2a", 0, 0, 0], ["Sr", "2a", 0.0047, 0, 0.5102], ["Sr", "2a", 0.493, 0, 0.9951], ["Sr", "2a", 0.4983, 0, 0.5078], ["Sr", "4b", 0.2217, 0.2444, 0.8634], ["Sr", "4b", 0.2356, 0.2445, 0.3678], ["Ag", "2a", 0.7829, 0, 0.145], ["Ag", "2a", 0.7875, 0, 0.6449], ["Au", "2a", 0.2812, 0, 0.6412], ["Au", "2a", 0.2823, 0, 0.1439], ["Au", "4b", 0.4396, 0.2532, 0.7246]], "relaxed_in": "r²SCAN", "before_relaxation": {"source": "a calculated one from the Alexandria database", "space_group": "Cm", "cell": {"a": 12.62, "b": 9.635, "c": 8.498, "beta": 109.49}, "sites": [["Sr", "2a", 0, 0, 0], ["Sr", "2a", 0.0027, 0, 0.509], ["Sr", "2a", 0.4933, 0, 0.9957], ["Sr", "2a", 0.4968, 0, 0.5073], ["Sr", "4b", 0.2204, 0.2445, 0.863], ["Sr", "4b", 0.2325, 0.2445, 0.3673], ["Ag", "2a", 0.7827, 0, 0.1452], ["Ag", "2a", 0.7837, 0, 0.6431], ["Au", "2a", 0.2777, 0, 0.64], ["Au", "2a", 0.2826, 0, 0.1445], ["Au", "4b", 0.4397, 0.253, 0.7247]]}}, "notes_on_the_results": {"notes": ["No lower state came from starting with parallel or opposed spins. The first, coarse run had moments, which died in the relaxation."]}, "run_times": {"relaxation_and_ground_state": ["The learned potential PET-MAD, first guess at the structure, which DFT may not use (14 atoms): 17 s on 4 vCPUs (AMD EPYC).", "r²SCAN single point, 2 runs (14 atoms): 27 s (72 k-points, light settings) and 71 s (24 k-points, spin-polarised) on 4 vCPUs (AMD EPYC).", "r²SCAN single point, 13 runs (14 atoms): from 20 s to 37 s (both of those: 72 k-points, spin-polarised, light settings) on 16 vCPUs (AMD EPYC), summing to 6.0 min.", "r²SCAN relaxation (14 atoms, 105 k-points, spin-polarised, 4 steps): 94 s on 16 vCPUs (AMD EPYC).", "r²SCAN single point with band energies (14 atoms, 100 k-points, bands at 152 k-points): 41 s on 16 vCPUs (AMD EPYC).", "r²SCAN single point with density of states (14 atoms, 45 k-points, 360-point k-mesh for the density of states): 24 s on 16 vCPUs (AMD EPYC).", "r²SCAN+SOC single point with density of states (14 atoms, 45 k-points, 360-point k-mesh for the density of states): 1.7 min on 16 vCPUs (AMD EPYC).", "Together these used 2.9 vCPU-hours."]}}